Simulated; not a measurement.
{"formula": "NbRu3Al2", "space_group": "P4/mmm", "property": "orbital make-up of the electronic states", "method": {"name": "r²SCAN, with Löwdin's projections of the states", "program": "our DFT code", "known_error": "In our tests on 61 crystals, our DFT code and VASP agreed within 0.05 eV on a centre and 1 point on a share nine times in ten, but another choice of orbitals often changes a share by 10 to 60% of itself, and typically moves a centre by 0.1 eV, or by 0.3 for an early metal's d and 0.7 for a metal's p."}, "notes": ["Our DFT code projects the states on free atoms' orbitals, made orthogonal by Löwdin's method, and our own script averages over energy, so counts and shares are approximate.", "A shell's centre is the mean energy of the middle 80% of its filled states, over all its element's atoms, and its marks are the means around their 10% and 90% points. Its count includes its share of the bonds, so a formally empty shell has one too.", "Energies are from the Fermi level, and states are counted down to −12 eV, or −17 for Nb 4d and Al 3p. A shell may have gaps between its marks, so its centre is a mean and needn't be a level. Weight in a distant band can pull a mark far out, and the centre too.", "Densities of states are of both spins, and are converged to about 5%, except beside narrow peaks and in dips. Those at the Fermi level are averaged over about 0.1 eV, so beside a steep edge they take in its tail.", "The rest of the states lies in shells that aren't named, such as most elements' outer s, or in no orbital, as between the atoms. Most metals' empty p shells aren't projected on, so their neighbours' counts and shares take in part of that weight."], "values": {"filled_shells": {"Nb 4d": {"electrons_per_atom": 3.9, "centre_eV": -3.41, "lower_mark_eV": -5.1, "upper_mark_eV": -1.4}, "Ru 4d": {"electrons_per_atom": 7.5, "centre_eV": -2.5, "lower_mark_eV": -4.8, "upper_mark_eV": -0.7}, "Al 3p": {"electrons_per_atom": 2.0, "centre_eV": -3.66, "lower_mark_eV": -6.8, "upper_mark_eV": -0.9}}, "states_at_the_fermi_level_per_eV_per_atom": 0.34, "mean_states_per_eV_per_atom_in_ranges_from_the_fermi_level": {"−1.5 to 0 eV": 0.97, "−0.3 to 0 eV": 0.5, "0 to 0.3 eV": 0.28, "0 to 1.5 eV": 0.42}, "shares_at_the_fermi_level_percent": {"Ru 4d": 63, "Al 3p": 14, "Nb 4d": 12, "the rest": 11}, "states_at_the_fermi_level_per_eV_per_atom_of_its_element": {"Nb 4d": 0.25, "Ru 4d": 0.42, "Al 3p": 0.14}}, "structure": {"cell": {"a": 3.075, "c": 9.008}, "sites": [["Nb", "1a", 0, 0, 0], ["Ru", "1d", 0.5, 0.5, 0.5], ["Ru", "2h", 0.5, 0.5, 0.1707], ["Al", "2g", 0, 0, 0.3442]], "relaxed_in": "r²SCAN", "starting_structure": "a calculated one from the Alexandria database"}, "ground_state": {"method": "r²SCAN", "program": "our DFT code", "energy_above_hull_meV_per_atom": 63, "magnetic_order": "none"}, "notes_on_the_results": {"notes": ["Within 1.5 eV of the Fermi level the density of states, per eV and atom and averaged over about 0.1 eV, is highest (1.52) at −1.15 eV. Within 1.5 eV of the Fermi level it is lowest (0.20) at +0.40 eV."]}, "run_times": {"this_property": ["Our DFT code, r²SCAN single point with density of states (6 atoms, 576 k-points, 3,528-point k-mesh for the density of states): 25 s on 4 vCPUs (AMD EPYC)."]}}